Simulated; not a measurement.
{"formula": "KCuHfF7", "space_group": "Cmcm", "property": "magnetic ground state among collinear orders", "method": {"name": "r²SCAN", "program": "dft", "known_error": "On insulators without a U in our tests, it told rightly whether a magnet has a net moment or is an antiferromagnet in 124 of 135, missed measured ordered moments by 0.4 μB on average, and gave an order to 9 of 22 that really have none. Its competing phases and elements may have used any of our builds. Put on one zero, their energies agreed within 0.13 meV per atom in nine of ten, but about one magnetic run in fifty ended in another state."}, "notes": ["The moments are spins alone, and a site's is that within a sphere whose radius is about 0.4 of its atom's shortest bond.", "A label such as F3 counts that element's sites, in the structure's order.", "The values with spin–orbit coupling rest on a further run, with no atom moved and the spins started along c. All the others leave it out."], "caution": "Some of these results are doubtful; see the notes after them.", "values": {"magnetic_order": "antiferromagnetic", "kind_of_order_is_decided_in_this_method": true, "net_moment_μB_per_formula_unit": 0.0, "site_moments_μB": {"Cu": [0.75, -0.75], "F3": [0.04, -0.04], "F4": [0.06, -0.06]}, "with_spin_orbit": {"sizes_of_spin_moments_μB": {"Cu": 0.75}}, "without_it_on_the_same_k_points": {"sizes_of_spin_moments_μB": {"Cu": 0.75}}, "list_of_orders": [{"order": "spins opposed in all of the Cu–Cu pairs at 3.59 Å, all at 3.73 Å and none at 5.27 Å", "energy_meV_per_magnetic_atom": -43}, {"order": "spins opposed in all of the Cu–Cu pairs at 3.59 Å, all at 3.73 Å and half at 5.27 Å", "energy_meV_per_magnetic_atom": -43}, {"order": "the ground state's order (spins opposed in all of the Cu–Cu pairs at 3.59 Å, all at 3.73 Å and all at 5.27 Å)", "energy_meV_per_magnetic_atom": -43}, {"order": "spins opposed in none of the Cu–Cu pairs at 3.59 Å, all at 3.73 Å and none at 5.27 Å", "energy_meV_per_magnetic_atom": -34}, {"order": "parallel spins", "energy_meV_per_magnetic_atom": 0}]}, "structure": {"cell": {"a": 8.318, "b": 12.7, "c": 10.026}, "sites": [["K", "8g", 0.2381, 0.0993, 0.25], ["Cu", "8f", 0, 0.135, 0.5707], ["Hf", "8f", 0, 0.3661, 0.0688], ["F", "4a", 0, 0, 0], ["F", "4c", 0, 0.9201, 0.25], ["F", "8f", 0, 0.2057, 0.1107], ["F", "8f", 0, 0.2785, 0.6149], ["F", "8f", 0, 0.4748, 0.6134], ["F", "8g", 0.1396, 0.3643, 0.25], ["F", "16h", 0.2307, 0.3734, 0.0131]], "relaxed_in": "r²SCAN", "starting_structure": "a measured one from the Crystallography Open Database"}, "ground_state": {"method": "r²SCAN", "program": "dft", "energy_above_hull_meV_per_atom": 3}, "notes_on_the_results": {"notes": ["By their coarse meshes of k-points, the list's energies can be several meV off.", "Spins are opposed in all of the Cu–Cu pairs at 3.60 Å and in all at 3.71 Å. The spins form alternating (001) layers, 1.4 to 3.6 Å apart. The pairs that F bridges at over 140° are Cu–F–Cu at 3.71 Å (180°), all opposed.", "This is the lowest state found from 14 collinear starts. The list's distances and energies, per Cu, are from rougher runs with fewer k-points, on the structure relaxed from parallel spins. With the two compared states relaxed and with the full k-points, this state lies 44 meV per Cu below parallel spins. The list leaves out further states, from −34 up.", "Without a U, the gap in r²SCAN of a compound with moments on an open d shell can be several times too narrow."]}}